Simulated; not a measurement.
{"formula": "SrSO4", "space_group": "Pnma", "property": "the elastic constants, and the bulk, shear and Young's moduli", "method": {"name": "small strains, starting from the crystal as relaxed in SCAN", "program": "VASP 6.6.1", "run_in": "SCAN", "as_run": ["VASP strained the relaxed crystal, in SCAN."], "in_general": "The cell is strained slightly along each independent direction, its atoms are relaxed, and the elastic constants are read from the stresses, in the ground state's own method and magnetic order. The moduli are Hill's means for a dense polycrystal at 0 K. They say how a perfect crystal gives at first, and nothing of when it yields or breaks. Our DFT code, VASP or ABINIT gives the forces and stresses, and our own scripts fit the constants to them. Outside our DFT code they also relax the atoms, and they correct VASP's stress for its cutoff."}, "notes": ["VASP strained the relaxed crystal, in SCAN."], "structure": {"cell": {"a": 8.312, "b": 5.319, "c": 6.85}, "sites": [["Sr", "4c", 0.184, 0.25, 0.1584], ["S", "4c", 0.0626, 0.25, 0.6846], ["O", "4c", 0.1964, 0.25, 0.5437], ["O", "4c", 0.4056, 0.25, 0.9111], ["O", "8d", 0.0769, 0.024, 0.811]], "relaxed_in": "SCAN", "starting_structure": "a measured one from the Crystallography Open Database"}, "values": {"bulk_modulus_in_GPa": 74, "shear_modulus_in_GPa": 29, "Young's_modulus_in_GPa": 77}, "notes_on_the_results": {"notes": ["Elastic constants in GPa (atoms relaxed under strains of about 1%, x along a and y in the plane of a and b): C₁₁ = 130, C₁₂ = 53.1, C₁₃ = 56.0, C₂₂ = 102, C₂₃ = 45.6, C₃₃ = 137, C₄₄ = 23.4, C₅₅ = 51.9, C₆₆ = 13.8.", "A polycrystal, by Hill's mean: bulk modulus 74.5 GPa, shear modulus 29.0 GPa, Young's modulus 77.0 GPa, Poisson's ratio 0.33."]}, "run_times": {"this_calculation": ["The learned potential PET-OMat, finite-difference Hessian to precondition DFT's relaxation, 7 runs (24 atoms): 9 to 15 s each on 4 vCPUs (Intel Xeon), summing to 88 s.", "VASP, SCAN relaxation in a fixed cell for the elastic constants, 7 runs (24 atoms, 72 k-points): from 9.1 min (4 steps) to 44 min (15 steps) on 16 vCPUs, summing to 3.8 h.", "Together these used 61 vCPU-hours."]}}